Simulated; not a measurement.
{"formula": "Ba3SiO", "space_group": "Pnma", "property": "electronic permittivity and Born charges", "method": {"name": "HSE06 perturbation theory, with the ions held, on the structure from r²SCAN+rVV10", "program": "dft", "known_error": "In our tests of HSE06 on 19 crystals without moments, the electronic permittivity was typically 2% from the measured one, and at worst 35% too low."}, "notes": ["The structure's stability wasn't tested in HSE06."], "caution": "Some of these results are doubtful; see the notes after them.", "values": {"electronic_permittivity": null, "refractive_index": null, "principal_refractive_indices": null, "birefringence": null, "reflectance_below_the_gap": null, "electronic_polarisability_Å3_per_formula_unit": null, "electronic_permittivity_tensor": null, "born_charges_e": null}, "structure": {"cell": {"a": 7.574, "b": 10.689, "c": 7.505}, "sites": [["Ba", "4c", 0.0147, 0.25, 0.0726], ["Ba", "8d", 0.2161, 0.0378, 0.7153], ["Si", "4c", 0.4698, 0.25, 0.9904], ["O", "4a", 0, 0, 0]], "relaxed_in": "r²SCAN+rVV10", "starting_structure": "a calculated one from the Materials Project"}, "ground_state": {"method": "r²SCAN+rVV10", "program": "dft", "energy_above_hull_meV_per_atom": 0, "magnetic_order": "none"}, "notes_on_the_results": {"notes": ["The numbers that follow are only as calculated, and are too unsure to count as results. The response to a field didn't converge with the k-points of our usual mesh, and no finer one was run.", "Electronic permittivity ε∞, with the ions held: 11.47 along a, 11.20 along b and 11.47 along c, with a mean of 11.38. Well below the gap and above the vibrations, the mean gives a refractive index of 3.373, and the birefringence is 0.040.", "Born charges in e, as means over directions: Ba1 +2.41 (principal values +2.10, +2.42 and +2.72), Ba2 +2.50, Si −4.44, O −2.96 (principal values −3.26, −3.00 and −2.63).", "Where the gap without exact exchange is narrow or closed, as it is here, HSE06's electronic permittivity can be far off.", "The remaining notes are on the crystal's structure and ground state.", "In r²SCAN+rVV10, a gap as narrow as this crystal's is often half the real one, or less."]}, "run_times": {"this_property": ["HSE06 single point (20 atoms, 18 k-points): 42 s on 16 vCPUs (AMD EPYC).", "HSE06 DFPT permittivity and Born charges with their ground state (20 atoms, 18 k-points): 32 min on 32 vCPUs (AMD EPYC).", "Together these used 17 vCPU-hours."]}}